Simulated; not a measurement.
{"formula": "CsHoSnCl6", "space_group": "P312", "property": "orbital make-up of the electronic states", "method": {"name": "r²SCAN+rVV10, with Löwdin's projections of the states", "program": "our DFT code", "known_error": "In our tests on 61 crystals, our DFT code and VASP agreed within 0.05 eV on a centre and 1 point on a share nine times in ten, but another choice of orbitals often changes a share by 10 to 60% of itself, and typically moves a centre by 0.1 eV, or by 0.3 for an early metal's d and 0.7 for a metal's p."}, "notes": ["Our DFT code projects the states on free atoms' orbitals, made orthogonal by Löwdin's method, and our own script averages over energy, so counts and shares are approximate.", "A shell's centre is the mean energy of the middle 80% of its filled states, over all its element's atoms, and its marks are the means around their 10% and 90% points. Its count includes its share of the bonds, so a formally empty shell has one too.", "Energies are from the valence-band top, and states are counted down to −17 eV. A shell may have gaps between its marks, so its centre is a mean and needn't be a level. Weight in a distant band can pull a mark far out, and the centre too.", "The shares of the highest filled and the lowest empty state are means over any states that are degenerate with them. Those within 0.3 eV can differ, since a flatter band nearby can outweigh that state.", "The rest of the states lies in shells that aren't named, such as most elements' outer s, or in no orbital, as between the atoms. Most metals' empty p shells aren't projected on, so their neighbours' counts and shares take in part of that weight.", "The empty d shell of Cs isn't projected on, so the other atoms' shares take in part of that weight.", "The d shell of Ho is wide enough to take in part of the neighbours' states, so its weight in the filled states can be too high.", "These states are calculated without spin–orbit coupling, which would split Cs 5p and Sn 5p.", "The remaining notes are on the crystal's structure and ground state.", "Ho is calculated as trivalent, with its 4f electrons held in the core, so their moment and levels are left out. Its PAW file is pslibrary's, regenerated with an added f projector that was set by agreement with VASP.", "The gap in r²SCAN+rVV10 is usually too narrow, but the 4f levels that are left out, above all Pr's and Tb's, can really lie inside a wide gap, and make the real one narrower still.", "With spin–orbit coupling a gap in r²SCAN+rVV10 is usually too narrow, so it needn't be nearer the real one than the gap without.", "The ground state's values with spin–orbit coupling are our DFT code's without it, plus the changes that VASP finds in r²SCAN, since our DFT code can't add it with our PAW files that hold 4f electrons in the core."], "caution": "The crystal's structure or ground state is in some doubt; see the notes after the results.", "values": {"filled_shells": {"Cs 5p": {"electrons_per_atom": 6.0, "centre_eV": -6.94, "lower_mark_eV": -7.0, "upper_mark_eV": -6.6}, "Ho 5d": {"electrons_per_atom": 1.7, "centre_eV": null, "lower_mark_eV": null, "upper_mark_eV": -1.9}, "Sn 5s": {"electrons_per_atom": 2.0, "centre_eV": -4.17, "lower_mark_eV": -7.0, "upper_mark_eV": 0.0}, "Sn 5p": {"electrons_per_atom": 1.3, "centre_eV": null, "lower_mark_eV": null, "upper_mark_eV": -2.6}, "Cl 3p": {"electrons_per_atom": 5.5, "centre_eV": -2.41, "lower_mark_eV": -3.5, "upper_mark_eV": -1.6}}, "shares_within_0.3_eV_of_the_valence_band_top_percent": {"Cl 3p": 61, "Sn 5s": 34, "Ho 5d": 3, "the rest": 2}, "shares_within_0.3_eV_of_the_conduction_band_bottom_percent": {"Sn 5p": 62, "Ho 5d": 15, "Cl 3p": 10, "the rest": 12}, "shares_of_the_highest_filled_state_percent": {"Cl 3p": 62, "Sn 5s": 34, "Ho 5d": 3, "the rest": 2}, "shares_of_the_lowest_empty_state_percent": {"Sn 5p": 65, "Cl 3p": 14, "the rest": 22}}, "structure": {"cell": {"a": 7.204, "c": 7.212}, "sites": [["Cs", "1a", 0, 0, 0], ["Ho", "1d", "1/3", "2/3", 0.5], ["Sn", "1f", "2/3", "1/3", 0.5], ["Cl", "6l", 0.0214, 0.3891, 0.2879]], "relaxed_in": "r²SCAN+rVV10", "starting_structure": "a calculated one from the Alexandria database"}, "ground_state": {"method": "r²SCAN+rVV10", "program": "our DFT code", "energy_above_hull_meV_per_atom": 62, "magnetic_order_without_4f_moments": "none"}, "notes_on_the_results": {"notes": ["Part of Ho 5d lies far down, among the s bands, which pull its lower mark down to −14.6 eV, and can pull its centre too, which comes out at −4.59 eV, so neither is given as a value.", "Part of Sn 5p lies far down, among the s bands, which pull its lower mark down to −14.6 eV, and can pull its centre too, which comes out at −4.89 eV, so neither is given as a value.", "The highest energy at which Cs 5p holds most of the states is −6.91 eV, and the next band begins 0.70 eV above that.", "The remaining notes are on the crystal's structure and ground state.", "The ground state's band edges weren't searched for again with spin–orbit coupling, so its gap with that may be too wide."]}, "run_times": {"this_property": ["Our DFT code, r²SCAN+rVV10 single point with density of states (9 atoms, 4×4×4 k-mesh, 648-point k-mesh for the density of states): 26 s on 16 vCPUs (Intel Xeon)."]}}